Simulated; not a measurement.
{"material": "amorphous Al₀.₆Ba₀.₄O₁.₃ on Si", "family": "amorphous insulators on silicon, germanium and other cubic channels", "design": {"channel": "Si", "host": "Al", "guest": "Ba", "share": 0.4, "nitrogen": 0}, "what": "band alignment of amorphous Al₀.₆Ba₀.₄O₁.₃ and Si(001), as the mean of 10 stacks", "method": "A stack is periodic, with two abrupt interfaces on Si(001), and has no native oxide, interlayer or hydrogen. No fixed charge is added. The insulator has just enough extra anions to take the electrons of the faces' cut bonds. The insulator was melted and quenched between the faces by the learned potential PET-MAD, with every mass set to 25 u, under restraints that keep the channel whole, its back bonds free of anions, the anions apart and the film unpolarised. Then r²SCAN relaxed it for up to about eight steps at one k-point, with the channel's inner planes held, and lined up the two sides by the potentials at their atoms. The insulator's edges are medians over 6 cells of the glass alone, which PET-MAD quenched and r²SCAN relaxed. They are from PBE0 with 1/ε∞ of exact exchange, in one snapshot of PET-MAD's zero-point and 300 K vibrations. The channel's edges are HSE06's at r²SCAN's lattice, with the valence edge raised as spin–orbit coupling raises r²SCAN's. The code is our DFT code, but for the channel's lattice and spin–orbit shift and the glass's ε∞, which are VASP's. VASP is version 6.6.1, in our patched build r9 for the channel, and our patched build r10 for the permittivity. Stacks and cells of the glass are tested by their structures, with limits of our own, and those that fail are left out of the means. A stack fails if no chain of bonds leads through its insulator, if it holds a molecule of N₂, or if it partly crystallised. A cell of the glass fails for either of the last two reasons, and also counts as partly crystallised if neighbouring cations' bond-order vectors q₆ overlap by over 0.5 on average. One with a bond between two anions is also run in r²SCAN on 2×2×2 k-points, and fails unless it has a gap of at least 0.5 eV there. Any that fail several tests are counted under only one. The method's own check against measurements was made without these tests. PET-MAD gives forces in two ways, as the gradient of its energy and by a quicker direct prediction, which needn't agree with it. The glass alone was quenched with the gradient. The stacks, and the glasses in the method's own check against measurements, were quenched with the direct forces. On average, the middles of the stacks' films are 89% as dense as the glass. The optical permittivity is from r²SCAN in VASP.", "check_against_measurements": {"summary": "This method failed its check, against internal photoemission from one group on 12 channels and photoemission from seven groups on silicon. Between channels, a change in the insulator's conduction edge over the channel's valence edge was 0.68 eV off (root mean square), where 0.5 was allowed and predicting no change gives 0.70. A change of insulator was 0.69 eV off for electrons, against 0.64, and 0.87 for holes, against 0.92. Without silica, both were about twice as far off as predicting no change. Against internal photoemission, the conduction edges of insulators other than silica lay 0.5 eV too low on silicon, on average, and 0.5 eV too high on germanium. Barriers for holes were 0.7 eV too high on average, and Al₂O₃'s and HfO₂'s on silicon 0.9 to 2.3 eV too high. Nine of the alloy channels weren't compared, SiGe among them. The channel's gap, which the barrier for electrons subtracts, is unchecked, as are the density, the permittivity and the bonds.", "properties": {}}, "caveats": ["The potential feels no long-range field, and it sets where the ions near the interface end up, and so the interface's dipole. Melting eight pairs again in r²SCAN moved their mean barriers by up to 0.7 eV, and the standard errors leave that out.", "A stack has a gap if r²SCAN gives it over 0.3 eV at its one k-point. The others are averaged in, and the mean is unsound if they are the majority.", "By our own rule, a cell is partly crystallised if its cations' strongest Bragg peak is over half a perfect crystal's. Glassy ones have 0.15 to 0.4 of it, and some lie between.", "The hybrid's gaps of these glasses can miss those of real films by about 2 eV either way. Silica's is 9.9 eV against a measured 8.9 (Afanas'ev and Stesmans, 2000)."], "why_null": "On silicon, melts by this potential put the conduction edges of Al₂O₃, AlN and ZrO₂ 0.9 to 1.7 eV below those from internal photoemission, so such melts' barriers are left null where the cations are mostly Al or mostly Zr.", "against_photoemission": "This very pair wasn't compared. In the check's Al₂O₃ on Si, the insulator's conduction edge over the channel's valence edge is 1.37 eV below the median of 4 series of measurements (whose values span 0.6 eV), and the barrier for holes is 1.87 eV above the median of 6 series of measurements (whose values span 1.0 eV). This design may miss by another amount.", "percent_of_stacks_with_a_gap": 100.0, "channel_gap_ev": 1.117, "values": {"electron_barrier_ev": null, "hole_barrier_ev": null, "insulator_gap_ev": 5.965, "density_g_cm3": 4.003, "optical_permittivity": 2.868}, "standard_errors_of_sampling": {"electron_barrier_ev": null, "hole_barrier_ev": null, "insulator_gap_ev": 0.143, "density_g_cm3": 0.023, "optical_permittivity": 0.015}, "standard_deviation_between_stacks_ev": 0.249, "with_the_glass_edges_from": {"r2scan": {"electron_barrier_ev": null, "hole_barrier_ev": null}, "hse06": {"electron_barrier_ev": null, "hole_barrier_ev": null}, "dielectric_dependent_pbe0_at_rest": {"electron_barrier_ev": null, "hole_barrier_ev": null}}, "tests_of_the_structures": {"stacks": {"calculated": 10, "passed": 10}, "cells_of_the_glass": {"calculated": 6, "passed": 6}}, "definitions": "The barrier for holes is the channel's valence edge less the insulator's, and that for electrons is the insulator's conduction edge less the channel's. By our own rule, the glass's valence edge passes over one filled level for every 20 anions, which in oxides usually puts it 0.2 to 0.7 eV under the highest, and with nitrogen can put it further. Its conduction edge passes over up to as many empty levels that are spread over fewer than ten atoms.", "run_times": ["r²SCAN and HSE06 on the channel's crystal in our DFT code (8 atoms): 26 s on 16 vCPUs (Intel Xeon).", "melt and quench of the insulator on the channel with PET-MAD, 10 runs (219 atoms): 889 to 1,910 s each on 16 vCPUs (AMD EPYC, Intel Xeon).", "r²SCAN relaxation of the stack in our DFT code, 10 runs (219 atoms): 110 to 265 s each on 16 vCPUs (AMD EPYC, Intel Xeon).", "melt, quench and vibrations of the glass with PET-MAD, on its energy's gradient, 6 runs (108 atoms): 2,644 to 2,872 s each on 4 vCPUs (AMD EPYC, Intel Xeon).", "r²SCAN relaxation of the glass in our DFT code, 6 runs (108 atoms): 185 to 765 s each on 16 vCPUs (AMD EPYC, Intel Xeon).", "levels of the glass in our DFT code, once with HSE06 and twice with dielectric-dependent PBE0, 6 runs (108 atoms): 205 to 358 s each on 16 vCPUs (AMD EPYC, Intel Xeon)."]}